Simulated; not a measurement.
{"formula": "MgAu4Al2", "space_group": "P6_3/mmc", "property": "electric field gradients and quadrupole couplings", "method": {"name": "r²SCAN", "program": "dft", "known_error": "These runs use's own PAW data, which differ from the ground state's."}, "notes": ["The gradients are for atoms at rest. Vzz is the tensor's principal value of largest size. A coupling is the size of eQVzz/h, for the isotope's tabulated quadrupole moment Q (Stone, IAEA, INDC(NDS)-0833, 2021). A site's number counts its element's sites in the structure's order.", "Spin–orbit coupling is left out, which can move the gradients at and beside Au. In our tests it moved some heavy elements' by next to nothing, and Bi's in Bi₂Se₃ by over half."], "caution": "Some of these results are doubtful; see the notes after them.", "values": {"sites": {"Mg": {"Vzz_1e21_V_per_m2": 2.71, "asymmetry": 0.0, "isotope": "25Mg", "quadrupole_coupling_size_MHz": 13.0, "highest_NQR_line_MHz": 3.91}, "Au1": {"Vzz_1e21_V_per_m2": 9.25, "asymmetry": 0.0, "Vzz_axis": "along c", "isotope": "197Au", "quadrupole_coupling_size_MHz": 122, "highest_NQR_line_MHz": 61.2}, "Au2": {"Vzz_1e21_V_per_m2": -13.7, "asymmetry": 0.0, "Vzz_axis": "along c (towards a neighbouring Al)", "isotope": "197Au", "quadrupole_coupling_size_MHz": 182, "highest_NQR_line_MHz": 90.8}, "Au3": {"Vzz_1e21_V_per_m2": -4.23, "asymmetry": 0.0, "Vzz_axis": "along c (towards a neighbouring Al)", "isotope": "197Au", "quadrupole_coupling_size_MHz": 56.0, "highest_NQR_line_MHz": 28.0}, "Al": {"Vzz_1e21_V_per_m2": -1.9, "asymmetry": 0.0, "isotope": "27Al", "quadrupole_coupling_size_MHz": 6.75, "highest_NQR_line_MHz": 2.02}}}, "structure": {"cell": {"a": 4.516, "c": 13.409}, "sites": [["Mg", "2b", 0, 0, 0.25], ["Au", "2a", 0, 0, 0], ["Au", "2c", "1/3", "2/3", 0.25], ["Au", "4f", "1/3", "2/3", 0.6374], ["Al", "4f", "1/3", "2/3", 0.0591]], "relaxed_in": "r²SCAN", "starting_structure": "a calculated one from the Alexandria database"}, "ground_state": {"method": "r²SCAN", "program": "dft", "energy_above_hull_meV_per_atom": 42, "magnetic_order": "none"}, "notes_on_the_results": {"notes": ["At Au3, a coarser mesh of k-points changes the gradient by 7%.", "By Löwdin's projections in the DFT code, Au1's d orbitals hold 9.65 electrons, and dxy + dx²−y² − (dxz + dyz)/2 − dz² is −0.11, with z along the axis of Vzz; Au2's d orbitals hold 9.73 electrons, and dxy + dx²−y² − (dxz + dyz)/2 − dz² is +0.07, with z along the axis of Vzz; Au3's d orbitals hold 9.71 electrons, and dxy + dx²−y² − (dxz + dyz)/2 − dz² is +0.04, with z along the axis of Vzz. These counts move charge from anions to cations, so they compare only between sites with like neighbours, and to about 0.03 electron. A positive imbalance makes Vzz more positive, but uneven p orbitals, which aren't counted, often outweigh it.", "The gradient at Au1, Au2 and Au3 is less sure than the known error says. Those of linear gold(I) were 11 to 38% too small, and those of square-planar gold(III) up to 1.9 mm/s off, most of all where the measured one is near zero.", "At Mg and Al, a coarser mesh of k-points may change the gradient by up to a quarter, or by 0.04 × 10²¹ V/m² where it is small."]}, "run_times": {"this_property": ["r²SCAN single point with electric field gradients (14 atoms, 980 k-points): 98 s on 4 vCPUs (Intel Xeon).", "r²SCAN single point with electric field gradients on a coarser k-mesh as a check (14 atoms, 484 k-points): 19 s on 4 vCPUs (Intel Xeon).", "r²SCAN single point (14 atoms, 484 k-points): 30 s on 4 vCPUs (AMD EPYC).", "Together these used 9.8 vCPU-minutes."]}}